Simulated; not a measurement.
{"film": "amorphous WO₃", "guest": "V", "method": "Plane-wave PAW DFT in our DFT code, at Γ, in fixed periodic cells with one added atom of the guest. Many starts were proposed by a learned potential, and r²SCAN found every structure here, with a cutoff of 330 eV, coarse grids and a held total spin. Energies are single points at those structures, with a free spin and the program's search for lower electronic states, in r²SCAN, r²SCAN+rVV10 and PBEsol at 570 eV, and in HSE06 and DD-PBE0 at 510 eV. (The cutoffs are smooth, and the program's warnings quote their upper ends, 10% higher.) Another method may prefer another site, spin or path than r²SCAN's. DD-PBE0 is PBE0 with 1/ε∞ of exact exchange, here 0.29. A full shell with a wide gap was tested for a magnetic state only in r²SCAN. There is no spin–orbit coupling, and no thermal or zero-point term. A cell's highest filled and lowest empty Kohn–Sham levels are given where they lie at the guest, shifted for its images, which can put them outside the gap.", "cells": "The film is modelled by 6 periodic cells, with no surface, which were chosen from 7 for a low energy and a wide gap. First the learned potential PET-MAD-S 1.6 quenched them from the melt at a median rate of about 70 K/ps, with springs to keep hot anions from pairing. r²SCAN, in an earlier build of our DFT code, then aged each by keeping whichever of over 100 local disturbances lowered it, and r²SCAN+rVV10 relaxed it to zero stress. The cells that are wide enough to use are open ones, with large voids and many terminal O. This record uses 2 of them.", "check_against_measurements": "We found no measured energy of solution or charge level to check these against. Ten ions' bonds in silica, two silicate glasses and As₂Se₃ were a mean of 3.7% from those in X-ray absorption, and mostly too long, which missed our mark of 3%. The measured ions have compensating charges nearby, which these lack, and six are in a glass of another composition.", "known_errors": "Cells scatter by a median 0.14 eV, and in 10 trials another seed's first search moved the stablest energy by a mean of 0.15 eV (each about 6% of a typical one), and at worst by 0.65 eV. In cells four times as large, 9 energies at charge +1 moved by a mean of 0.02 eV (about 1%), 16 at +2 by 0.10 eV (2%), and 10 at higher charges by 0.25 eV (5%), and at worst by 0.53 eV. About a tenth of charged sites have a potential that is centred away from the guest, and can be further off. VASP's r²SCAN, at the same structures, differed from 21 energies of solution by a mean of 0.04 eV (1.5%). A search twice as hard found a site over 0.1 eV lower for 16 of 81 charges, and ended that much higher for 3. Real films have rarer and deeper sites, and other defects, than a few small cells do, and their density may differ.", "film_alone": {"atoms_in_a_cell": {"O": 81, "W": 27}, "density_g_per_cm3": 5.0, "gap_at_Γ_eV": {"r²SCAN": 2.71, "r²SCAN+rVV10": 2.71, "PBEsol": 2.35, "HSE06": 3.7, "DD-PBE0": 4.81}}, "definitions": "An energy of solution is that of moving one atom from its own crystal (bcc V, relaxed in each semilocal method on a dense mesh), or from the vacuum, to the lowest site found in a cell. Any electrons go to or from the middle of that method's gap. A real contact sets another Fermi level, and each eV higher adds the charge × 1 eV, so a negative energy needn't mean that the metal dissolves. A charge is the whole cell's, and needn't be the guest's oxidation state. Its images are corrected by Kumagai and Oba's scheme. Charges from 0 to +5 were tried. A learned potential relaxed over 100 starts in a cell, in its voids and its bonds, and at each charge r²SCAN relaxed the lowest few and some others. In cell 1 r²SCAN also started from low sites found there for Ta. In cell 2 r²SCAN also started from low sites found there for Ta. The guest replaces no atom, so a slow reaction with the film could end lower. A charge has values only if r²SCAN leaves no loose electron, hole or spin in the film in at least half of the cells, though the film's own bonds may take up or give a pair of electrons. A level under 0 or over the gap lies in a band. Two of the film's atoms count as bonded up to 0.33 Å over their covalent radii's sum, unless both are Si, Ge, B or P and they share two or more N, O or C neighbours. A bond is listed as broken or made only if their distance also changes by over 0.5 Å, and a metal's contacts with metals, Si or Ge aren't listed.", "stablest_charge_at_mid-gap": {"r²SCAN": "+5", "r²SCAN+rVV10": "+5", "PBEsol": "+5", "HSE06": "+5", "DD-PBE0": "+5"}, "its_mean_energy_of_solution_eV": {"from_its_crystal": {"r²SCAN": -9.82, "r²SCAN+rVV10": -9.38, "PBEsol": -8.74}, "from_the_free_atom": {"r²SCAN": -14.47, "r²SCAN+rVV10": -14.3, "PBEsol": -14.71, "HSE06": -15.03, "DD-PBE0": -15.08}}, "references'_moments_μB": {"the_free_atom": 5.0}, "methods_agree_on": {"the_sign_from_its_crystal": true, "the_sign_from_the_free_atom": true}, "by_charge": {"+5": {"mean_from_its_crystal_eV": {"r²SCAN": -9.82, "r²SCAN+rVV10": -9.38, "PBEsol": -8.74}, "mean_from_the_free_atom_eV": {"r²SCAN": -14.47, "r²SCAN+rVV10": -14.3, "PBEsol": -14.71, "HSE06": -15.03, "DD-PBE0": -15.08}, "r²SCAN_lowest_sites": {"cell 1": {"from_its_crystal_eV": -10.15, "charge_correction_in_that_eV": 0.56, "film's_bonds_changed": {"broken": {"W–O": 29}, "made": {"W–O": 26}}, "neighbours_Å": "O 1.56, O 1.76, O 1.79, O 1.82", "guest's_Bader_charge_e": 2.3, "cell's_moment_μB": 0, "atoms_within_3.6_Å_of_the_guest_xyz": "O -0.74 0.48 1.29; O -1.03 0.21 -1.40; O 0.18 -1.77 0.19; O 1.71 0.61 0.13; W 3.09 0.95 1.32; W 0.75 -3.20 1.21; W -2.29 -0.56 -2.61; O -0.30 -2.31 2.68"}, "cell 2": {"from_its_crystal_eV": -9.49, "charge_correction_in_that_eV": 0.31, "film's_bonds_changed": {"broken": {"W–O": 38}, "made": {"W–O": 31}}, "neighbours_Å": "O 1.66, O 1.66, O 1.72, O 1.83", "guest's_Bader_charge_e": 2.31, "cell's_moment_μB": 0, "atoms_within_3.6_Å_of_the_guest_xyz": "O 1.34 0.16 -0.96; O -1.37 0.48 -0.81; O 0.17 0.89 1.46; O -0.32 -1.79 -0.15; O 0.44 2.79 -0.43; W -0.53 -2.46 -1.85; W 0.24 2.85 1.67; O -2.22 -1.67 -1.92; O -1.81 2.63 1.28; O 1.35 -2.36 -2.12"}}}}, "charges_with_no_value": {"0": "In r²SCAN an electron lies in the film, away from the guest, in most or all of the cells.", "+1": "In r²SCAN much of the spin lies in the film, away from the guest, in most or all of the cells.", "+2": "In r²SCAN an electron lies in the film, away from the guest, in most or all of the cells.", "+3": "In r²SCAN an electron lies in the film, away from the guest, in most or all of the cells.", "+4": "In r²SCAN an electron lies in the film, away from the guest, in most or all of the cells."}, "doubts": ["Some of these results are doubtful; see the notes after them."], "notes_on_the_results": {"doubts": ["At charge +5 in cell 1, the film ends 0.50 eV lower in r²SCAN once the guest is taken out again, and that gain isn't counted.", "At charge +5 in cell 2, the film ends 1.10 eV lower in r²SCAN once the guest is taken out again, and that gain isn't counted.", "At charge +5, the cells' sites rank quite differently in HSE06 and DD-PBE0 than in r²SCAN, so the mean there is probably too high, and its levels unsure."]}, "run_times": ["the guest's starting places, by geometry alone, 2 runs: 7 to 9 s each on 4 vCPUs (AMD EPYC 9755).", "relaxations with a learned potential, and not DFT, 24 runs (109 atoms): 5 to 18 s each on one shared H100.", "relaxations at each charge, in r²SCAN at the searches' cutoff, in our DFT code, 2 runs (109 atoms): 287 to 290 s each on one H100.", "relaxations at each charge, in r²SCAN at the searches' cutoff, in our DFT code, 10 runs (109 atoms): 190 to 1,434 s each on 4 vCPUs (AMD EPYC 9755).", "relaxations of the film with the guest taken out, in r²SCAN at the searches' cutoff, in our DFT code, 6 runs (108 atoms): 725 to 1,497 s each on 4 vCPUs (AMD EPYC 9755).", "single points in r²SCAN, with the search for lower states, in our DFT code, 6 runs (108 atoms): 239 to 397 s each on 8 vCPUs (AMD EPYC 9755).", "single points in r²SCAN, then r²SCAN+rVV10, then PBEsol, with the search for lower states, in our DFT code, 8 runs (108 to 109 atoms): 149 to 646 s each on 8 vCPUs (AMD EPYC, AMD EPYC 9755).", "single points in HSE06, then DD-PBE0, with the search for lower states, in our DFT code, 2 runs (108 atoms): 16 to 29 s each on one H200.", "single points in HSE06, then DD-PBE0, with the search for lower states, in our DFT code, 6 runs (109 atoms): 22 to 67 s each on one H100.", "the free atom in r²SCAN, in our DFT code (1 atoms): 92 s on 8 vCPUs (AMD EPYC).", "the free atom in r²SCAN+rVV10, in our DFT code (1 atoms): 97 s on 8 vCPUs (AMD EPYC).", "the free atom in PBEsol, in our DFT code (1 atoms): 85 s on 8 vCPUs (AMD EPYC).", "the free atom in HSE06, in our DFT code (1 atoms): 114 s on 8 vCPUs (AMD EPYC).", "the free atom in DD-PBE0, in our DFT code (1 atoms): 331 s on 8 vCPUs (AMD EPYC 9755).", "the guest's own crystal, relaxed in r²SCAN, in our DFT code (1 atoms): 15 s on 8 vCPUs (AMD EPYC).", "the guest's own crystal, relaxed in r²SCAN+rVV10, in our DFT code (1 atoms): 14 s on 8 vCPUs (AMD EPYC).", "the guest's own crystal, relaxed in PBEsol, in our DFT code (1 atoms): 9 s on 8 vCPUs (AMD EPYC)."]}